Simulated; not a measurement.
{"film": "amorphous In–Ga–Zn oxide (In:Ga:Zn = 5:1:6)", "defect": "one added H", "series": "Added H atoms in amorphous In–Ga–Zn oxide (In:Ga:Zn = 5:1:6), from site to site", "method": "Plane-wave PAW DFT in our DFT code, at the one k-point (¼, ¼, ¼) and at the film's own fixed lattice. r²SCAN found the structures, with the middle of a smooth cutoff at 330 eV in the searches and then at 540 eV. HSE06, DD-PBE0 and HISS are single points at those structures, at 510 eV. DD-PBE0 has 1/ε∞ = 0.256 of exact exchange, by the film's calculated ε∞, and HISS is a double range-separated hybrid. An even number of electrons was relaxed without spin, and then tested for a lower magnetic state in r²SCAN, but in the hybrids only at saddles with a narrow gap. \"HSE06, relaxed\" is no single point, but has each structure converged again in HSE06. At each charge DFT relaxed starting structures about the site, and for a full shell that stayed there a learned potential proposed more. The lowest form at the site was taken, which needn't be the lowest in the cell. Where hops were searched, it then settled, step by step, into any lower minimum that it reaches with its electrons kept, either over less than 0.2 eV or, if that minimum is no hop away, by a way no higher than its lowest hop. Values are for the settled form unless they say otherwise. H was searched throughout one sphere, of radius 3.5 Å about an O, so its forms lie at different places. At +1 it's a hydroxyl. At −1 it was searched as H⁻ on metal, and separately as a hydroxyl beside two electrons that metals trap within 4.2 Å of the H, and a level takes the lower of those in each method unless it says otherwise. That second search mostly began by drawing two metals together as the O between them made way. It had no learned potential, hops or settling, so how fast its form arises is unknown, and charge 0 wasn't started from it. A formation energy has the Fermi level at the conduction edge, counts O from ½O₂ and H from ½H₂ at rest, and has Kumagai and Oba's correction for a charge's images. A level (q/q′) is the Fermi level at which those charges tie. Levels are counted from the same method's conduction edge in the perfect cell, with its atoms at rest, so a negative one is in the gap and a positive one in the band. That edge is at Γ, from a 2×2×2 mesh. Electrons that spread over more than a quarter of the atoms are the band's, and give no value. Atoms' shares and charges, lengths and harmonic wavenumbers are r²SCAN's. A free energy adds the ideal gas and three modes for each atom that comes or goes, and no other change in the film's vibrations or edges. To see whether the glass itself had relaxed, each full shell's form was undone, with any missing O put back in the best of up to 25 holes. A form one hop away wasn't, and may include such a gain. It's the end of one of the lowest few hops, and others may end lower. In, Ga and Zn count as bonded to O within 2.65, 2.35 and 2.5 Å, and to H within 2.45, 2.2 and 2.25. A bond to O is broken or made if it passes that by 0.15 Å on both sides. Coordinates are in Å from the O, the vacant site, the H or the middle of two H.", "film's_making": "The film is modelled by 7 cubic, periodic and stoichiometric cells of 162 atoms, with no surface and no hydrogen of their own. A learned potential cooled each from a melt, at 10 K/ps from 1,900 to 700 K, at no pressure. 1 more of this film's cells was dropped for beginning to crystallise. r²SCAN relaxed the cells to zero pressure, though a cube keeps a shear stress of about 1 GPa, and aged them: it put a vacancy (neutral, and +2) or a proton at each O, or a hydride beside each metal atom, relaxed, undid that and relaxed again, and kept any form that was over 0.04 eV lower with no O–O or metal–metal bond. A wider search can still find lower ones. A sputtered or ALD film isn't made so, and its structure may differ.", "known_errors": "At 34 sites r²SCAN's search was repeated with twice the effort and another seed. Of their 60 forms, 49 kept their energy within 0.05 eV. Seven came out lower, by up to 0.4 eV (about 30% of r²SCAN's gap), and four higher, by up to 0.75. Forms in five compositions were relaxed again in cells eight times as large, in r²SCAN at the lower cutoff and with no new search. Some bare vacancies then gave their electrons to the band, and fell by 0.4 to 1.5 eV (30% of r²SCAN's gap or more), so the small cell can hold forms that a film wouldn't. They were all three neutral ones whose filled level lay within 0.3 eV of the conduction edge, three of 13 from there to 0.7, and seven of nine at +1 within 0.6, but none of 13 deeper forms. With electrons kept at the defect, 39 levels moved by 0.05 eV (root mean square; 4% of that gap), and 81 formation energies by 0.06, but 20 others, in which more than five atoms move over 0.5 Å, by 0.18 (15%). At the same structures, 16 r²SCAN levels differed in VASP by 0.04 eV, and 40 formation energies by 0.07 (root mean squares; 3 and 5% of the gap). From each method's conduction edge, 29 levels lay on average 0.57 eV higher in r²SCAN than in the RPA with G₀W₀'s edge, and 0.40 higher in HSE06 (19 and 14% of G₀W₀'s gap). DD-PBE0's and HISS's differed from the RPA's by 2 and 5% of it (root mean squares), though their gaps are 17% wider. Those tests were made before the hydroxyl was searched at −1. With about twice the starts its energy stayed within 0.05 eV at 17 of 24 sites, fell at six, by up to 0.3 eV (about 25% of r²SCAN's gap), and rose at one, by 0.4. A site then also starts from the whole cell's other minima, which lowered about one in eight, by a median of 0.3 eV and up to 1.2. Others may be missed by as much. In cells eight times as large, 20 forms with two electrons trapped beside one H were relaxed again too. Five of the nine whose filled level lay over r²SCAN's conduction edge or within 0.3 eV of it gave them to the band, but none of 11 deeper ones. With their electrons kept, their levels moved by 0.05 eV (root mean square; 3% of r²SCAN's gap). With the hydroxyl, 13 r²SCAN levels differed in VASP by 0.02 eV (2% of the gap), and 11 lay on average 0.57 eV over the RPA's, HSE06's 0.36 over, DD-PBE0's 0.04 under and HISS's 0.06 over (19, 12, 1 and 2% of G₀W₀'s gap). The correction for images puts its whole charge at the H, which by a model of two point charges lowers its level by about 0.02 eV.", "lab_check": "We found no measured thermodynamic level or formation energy of this defect in an amorphous film, so those and their trends with composition are unchecked. r²SCAN and HSE06 make H a shallow donor in crystalline ZnO, In₂O₃ and β-Ga₂O₃, as H or muonium is observed to be, while DD-PBE0 and HISS put its (+1/−1) level 0.3 eV under β-Ga₂O₃'s conduction edge. In dense amorphous InGaZnO₄ each method makes the lowest H⁺ stabler than the lowest H⁻ up to the conduction edge, in all eight cells, and in HSE06 no neutral atom was stable at any of 58 sites, as measured carriers and muons imply. A hydroxyl beside two trapped electrons, which was searched after that check, is stabler than the cell's lowest H⁺ at the edge in one of them in DD-PBE0 and HISS, and in none in r²SCAN or HSE06. With no bar set, H⁻'s filled level there (at the 50 or so sites where it stood out from the valence band) was on average 27% shallower in HSE06 than a measured state that grows with H but may be OH's, and 3 to 6% deeper in HISS and DD-PBE0. Five of hydrogen's harmonic wavenumbers in crystalline ZnO and In₂O₃ were 5.3% from measured ones in r²SCAN (root mean square, with the stretches' anharmonicity taken out), which just misses our bar of 5%. HSE06's gap of amorphous InGaZnO₄ is 21% under measured ones, and DD-PBE0's and HISS's are 8 to 9% over.", "cell": {"atoms": "In30 Ga6 Zn36 O90", "side_Å": 12.78, "film's_density_g/cm³": 6.14}, "site": "cell 5, site 156, an O that was chosen at random, apart from its cell's others", "cell's_gap_eV": {"r²SCAN": 1.11, "HSE06": 2.16, "DD-PBE0": 2.91, "HISS": 3.03, "HSE06, relaxed": 2.22}, "calculated_static_permittivity_in_the_correction": 13.6, "charges": [{"charge": "+1", "starting_structures": "54, of which 12 went to another place or bonding", "hydrogen_is": "a hydroxyl", "hydrogen": [{"nearest_O_Å": 0.974, "next_O_Å": 2.11, "between_those_O_Å": 3.0, "nearest_O's_metals": "Zn at 2.01 Å (4 O), Zn at 2.08 Å (4 O), Zn at 2.14 Å (5 O)", "Bader_charge_e": 0.59}], "from_the_chosen_site_Å": 1.03, "film's_change": {"furthest_move": "Zn by 1.20 Å", "move_over_0.5_Å": "1 Zn and 1 O", "bonds_broken": "2 Zn–O", "bonds_made": "1 Ga–O and 1 Zn–O"}, "atoms_within_3.5_Å_xyz": "H 0.00 0.00 0.00; O -0.97 0.07 -0.10; O 1.85 -0.82 -0.60; O 1.08 1.95 -1.00; Zn -1.00 1.71 -1.46; Zn -1.48 -1.81 -0.80; Zn -1.82 0.21 1.72; Zn 1.32 -2.16 0.77; Zn 2.64 0.91 -0.19; O 0.75 -1.47 2.45; O -0.11 -3.03 -0.23; In 0.94 -0.56 -2.86; O -0.94 -1.54 -2.66", "H's_wavenumbers_cm⁻¹": [3593, 881, 826], "formation_energy_eV": {"r²SCAN": -1.09, "HSE06": -0.9, "DD-PBE0": -0.57, "HISS": -0.55, "HSE06, relaxed": -0.87}, "of_which_the_images'_correction_in_r²SCAN_eV": 0.09, "to_add_for_a_free_energy_eV": {"for its H, against 0.05 bar of H₂": {"100 °C": 0.45}}}, {"charge": "0", "searched_without": "any start from the hydroxyl beside trapped electrons, which with one electron may be a form too, and the lowest", "starting_structures": "2, of which 1 gave electrons to the conduction band", "hydrogen_is": "H on metal", "hydrogen": [{"nearest_O_Å": 2.345, "its_metals": "Zn at 1.68 Å (4 O), Zn at 1.99 Å (4 O)", "Bader_charge_e": -0.26}], "from_the_chosen_site_Å": 2.2, "film's_change": {"furthest_move": "O by 1.82 Å", "move_over_0.5_Å": "4 O", "bonds_broken": "1 In–O and 4 Zn–O", "bonds_made": "1 In–O, 1 Ga–O and 2 Zn–O"}, "formation_energy_eV": {"r²SCAN": 1.91, "HSE06": 2.25, "DD-PBE0": 2.26, "HISS": 2.36}}, {"charge": "−1", "searched_as": "H⁻ on metal", "starting_structures": "45, of which 10 went to another place or bonding and 12 gave electrons to the conduction band", "hydrogen_is": "H on metal", "hydrogen": [{"nearest_O_Å": 2.541, "its_metals": "Zn at 1.69 Å (4 O), Zn at 1.93 Å (4 O), In at 2.27 Å (5 O)", "Bader_charge_e": -0.49}], "from_the_chosen_site_Å": 2.38, "film's_change": {"furthest_move": "O by 1.87 Å", "move_over_0.5_Å": "4 O", "bonds_broken": "1 In–O and 4 Zn–O", "bonds_made": "1 In–O, 1 Ga–O and 2 Zn–O"}, "atoms_within_3.5_Å_xyz": "H 0.00 0.00 0.00; Zn 1.56 0.38 0.54; Zn -1.45 -0.97 0.82; In 0.23 -1.15 -1.95; Zn -1.18 1.95 1.11; O -1.69 -1.62 -1.00; O -2.48 0.74 0.27; O 1.57 -1.22 1.72; O 2.01 -0.07 -1.79; O 0.81 2.17 1.40; O -0.91 0.32 -2.88; Zn 0.88 -2.88 0.83; In -2.58 0.40 -1.73; O -1.32 -0.94 2.72; O 1.51 -2.64 -1.01", "H's_wavenumbers_cm⁻¹": [1433, 802, 682], "highest_filled_Kohn–Sham_level_with_over_8%_on_H,_where_near_or_over_the_valence_edge_eV": {"r²SCAN": -0.86, "HSE06": -1.81, "DD-PBE0": -2.54, "HISS": -2.6, "HSE06, relaxed": -1.89}, "formation_energy_eV": {"r²SCAN": 1.04, "HSE06": 0.8, "DD-PBE0": 0.46, "HISS": 0.3, "HSE06, relaxed": 0.77}, "of_which_the_images'_correction_in_r²SCAN_eV": 0.08, "to_add_for_a_free_energy_eV": {"for its H, against 0.05 bar of H₂": {"100 °C": 0.3}}}, {"charge": "−1", "searched_as": "a hydroxyl beside two trapped electrons", "starting_structures": "93, of which 60 gave electrons to the conduction band, 6 trapped their charge elsewhere in the film and 15 went to another place or bonding. The structure given was relaxed from a minimum of another search in this cell", "hydrogen_is": "a hydroxyl", "hydrogen": [{"nearest_O_Å": 0.979, "next_O_Å": 1.8, "between_those_O_Å": 2.62, "nearest_O's_metals": "In at 2.08 Å (6 O), Zn at 2.09 Å (4 O), In at 2.38 Å (4 O)", "Bader_charge_e": 0.59}], "trapped_electrons": {"of_the_highest_filled_level": "In with 4 O has 29% (and gains 0.84 e), Zn with 5 O has 6% (and gains 0.09 e)", "closest_of_those_metals": "In–Zn at 2.90 Å, against 3.58 in the perfect film"}, "from_the_chosen_site_Å": 2.69, "film's_change": {"furthest_move": "O by 0.74 Å", "move_over_0.5_Å": "2 O, 2 In and 1 Zn", "bonds_broken": "2 In–O and 1 Zn–O", "bonds_made": "1 In–O, 1 Ga–O and 2 Zn–O"}, "atoms_within_3.5_Å_xyz": "H 0.00 0.00 0.00; O 0.14 0.42 0.87; O -1.28 -0.11 -1.27; In -2.24 0.45 0.69; Zn 0.44 2.38 0.22; Zn 0.40 0.07 -2.42; In 1.55 -0.66 1.95; O 1.90 -0.99 -1.56; O 1.10 1.90 -1.54; O -1.51 2.40 -0.13; Zn 2.67 0.74 -0.92; In -1.39 -2.13 -1.65; O -1.73 -2.53 0.64; O 3.02 0.51 0.96; O 1.29 -2.74 1.26; Zn -1.62 2.03 -2.04", "H's_wavenumbers_cm⁻¹": [3439, 921, 862], "trapped_electrons'_Kohn–Sham_level_eV": {"r²SCAN": 0.13, "HSE06": -0.3, "DD-PBE0": -0.97, "HISS": -0.65, "HSE06, relaxed": -0.48}, "formation_energy_eV": {"r²SCAN": 0.43, "HSE06": 0.27, "DD-PBE0": -0.04, "HISS": 0.16, "HSE06, relaxed": 0.23}, "of_which_the_images'_correction_in_r²SCAN_eV": 0.08, "to_add_for_a_free_energy_eV": {"for its H, against 0.05 bar of H₂": {"100 °C": 0.44}}, "relaxed_at_+1,_in_r²SCAN_at_the_lower_cutoff": {"over_the_form_given_at_+1_eV": 0.39, "film's_furthest_atom_from_its_first_place_Å": 0.62}}], "level_(+1/−1)_from_the_conduction_edge_eV": {"r²SCAN": 0.76, "HSE06": 0.58, "DD-PBE0": 0.27, "HISS": 0.36, "HSE06, relaxed": 0.55}, "that_level_with_each_form_at_−1_eV": {"searched as H⁻ on metal": {"r²SCAN": 1.06, "HSE06": 0.85, "DD-PBE0": 0.52, "HISS": 0.43, "HSE06, relaxed": 0.82}, "searched as a hydroxyl beside two trapped electrons": {"r²SCAN": 0.76, "HSE06": 0.58, "DD-PBE0": 0.27, "HISS": 0.36, "HSE06, relaxed": 0.55}}, "stable_charge_at_the_conduction_edge,_before_any_hop": {"r²SCAN": "+1", "HSE06": "+1", "DD-PBE0": "+1", "HISS": "+1", "HSE06, relaxed": "+1"}, "those_methods_agree_on_it": true, "repeats": [{"method": "r²SCAN in VASP 6.6.1, with its usual PAW potentials (In_d, Ga_d, Zn, O and H), at 600 eV and at the same k-point and structures. Where a filled level lies within 0.5 eV of the conduction edge, the lower of a singlet and a triplet is taken. A charged cell's PBEsol start warns of BRMIX, as it begins from neutral atoms. The gases, the alignment, the gap and the edge are VASP's own, the last two from a run at Γ alone.", "cell's_gap_eV": 1.09, "formation_energy_by_charge,_with_the_first_form_at_−1_eV": {"+1": -1.08, "−1": 1.06}, "level_(+1/−1)_with_the_first_form_at_−1,_from_the_conduction_edge_eV": 1.07}], "notes": ["At charge +1, the film doesn't go back once the defect is undone, but in r²SCAN stays 0.17 eV over where it began.", "At charge 0, in relaxed HSE06, the electrons lie in the conduction band, so there is no value.", "At charge 0, the program warns of gap_may_close in relaxed HSE06.", "At charge 0, relaxing in HSE06 led to another structure, with a move of 1.4 Å, so that has no value.", "In the first form at −1, the film doesn't go back once the defect is undone, but in r²SCAN stays 0.15 eV over where it began.", "In the second form at −1, in r²SCAN, the highest filled level lies over the conduction edge or within 0.3 eV of it, so in a larger cell the band may take its electrons."], "note_on_the_runs": "A run of rough relaxations has up to four, with the time of all and the steps of the longest.", "run_times": ["rough r²SCAN relaxations of a search, in our DFT code, 31 runs (162 to 163 atoms): 35 to 575 s each on 8 vCPUs (AMD EPYC, Intel Xeon).", "relaxations with a learned potential, and not DFT, 2 runs (163 atoms): 3 to 5 s each on one shared H100.", "r²SCAN relaxation and single point, in our DFT code, 7 runs (162 to 163 atoms): 143 to 645 s each on 8 vCPUs (AMD EPYC, Intel Xeon).", "single points in HSE06, DD-PBE0, HISS, with the search for lower states, in our DFT code, 4 runs (162 to 163 atoms): 38 to 137 s each on one H200.", "HSE06 relaxation and single point, in our DFT code, 3 runs (162 to 163 atoms): 21 to 61 s each on one H200.", "r²SCAN force constants by finite differences, in our DFT code, 3 runs (163 atoms): 147 to 283 s each on 8 vCPUs (AMD EPYC).", "HSE06 relaxation and single point, in our DFT code, 2 runs (163 atoms): 21 to 24 s each on one H100.", "the molecule H₂ in each method, in our DFT code (2 atoms): 73 s on one H200.", "rough r²SCAN relaxations of a search, in our DFT code, 26 runs (162 to 163 atoms): 77 to 2,055 s each on 4 vCPUs (AMD EPYC, Intel Xeon).", "single points in HSE06, DD-PBE0, HISS, with the search for lower states, in our DFT code (163 atoms): 59 s on one H100.", "r²SCAN relaxation and single point, in our DFT code (162 atoms): 17 s on one H200.", "single points in r²SCAN, HSE06, DD-PBE0, HISS, with the search for lower states, in our DFT code (162 atoms): 128 s on one H200.", "single points in HSE06, with the search for lower states, in our DFT code (162 atoms): 34 s on one H200."]}